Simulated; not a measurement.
{"step": "Mo(PF3)2* → Mo(PF3)* + PF3*", "face": "Mo(110)", "about": "Part of a network of reactions for the thermal atomic layer deposition of Mo on itself. The slab was cut from the crystal at rev-vdW-DF2's lattice (a = 3.149 Å), and is 6.7 Å thick, with its lowest 50% of atoms held. In rev-vdW-DF2's tests of this slab with Cl, CO and an adatom, a finer k-mesh than the energies' moved an energy of adsorption by up to 0.03 eV (1.5%), a wider cell (where the site was the same) by 0.02 eV (0.8%), and more held layers by 0.02 eV (0.9%), where the percentages are of those energies' mean size. ", "method": "Plane-wave PAW DFT in our DFT code. rev-vdW-DF2 made the structures and vibrations, from starts that learned potentials proposed, and r²SCAN+rVV10, optB88-vdW and RPBE are single points on those structures. optB88-vdW is close kin to rev-vdW-DF2, so their agreement shows little, and RPBE has no dispersion, so it binds large fragments too weakly. A star marks what is adsorbed. Each fragment is alone in its cell on a clean face, where a film that grows is crowded and rough. Energies are electronic, with no zero-point energy unless they say so. The slab is Mo64, with its lowest 32 atoms held, in a cell of 1.12 nm² by 22.5 Å, with a dipole correction. Its k-mesh is 2×2 shifted for structures and 3×3 for energies, which are extrapolated from a Gaussian smearing of 0.2 eV. Each energy had a search for lower electronic states. rev-vdW-DF2's also tested for a magnet, and the other methods have spin only where it found one. Wavenumbers are with the slab held still, so by the reduced mass the stretch of a bond to one of its atoms is too low, by up to about half where that atom is much the lighter. Reactants and products are each at their lowest found, and apart, from runs that aren't among those timed here. Atoms count as bonded within 1.22 times the sum of their covalent radii plus 0.1 Å, and hollows of different stacking aren't told apart.", "search": "The learned potential PET-MAD began 36 scans and 80 guesses with the bonds half made, and refined the lowest. Another learned potential climbed from 32 copies of the lowest tops. DFT tried 3 of the lowest paths, and a lower one may exist. Moves between sites and conformers are taken to be faster than the step. One calculator jumped between all these structures, which is the likely cause of any warning on its trajectory's energy.", "known_errors": ["Against 15 barriers of small molecules on Ru, Rh, Ir and NiAl, derived from measurements (three are those of functionals that match molecular beams, one of them RPBE), the mean absolute error was 0.41 eV (46% of the mean size) in rev-vdW-DF2, 0.50 (55%) in r²SCAN+rVV10, 0.35 (39%) in optB88-vdW and 0.16 (18%) in RPBE. On average rev-vdW-DF2 put the 7 from the gas 0.56 eV (77%) too low, the 5 splittings on the surface 0.29 eV (31%) too low and the 3 recombinations 0.28 eV (22%) too high. In rev-vdW-DF2, 29 differences between them of over 0.2 eV (0.87 on average) were 58% off, and 86% had the right sign. So rev-vdW-DF2 missed our pass mark (0.2 eV and 25%, with differences under 50% off and 85% right in sign). RPBE met it. Trends between faces are barely tested. No measured case had a halogen, a precursor or a large ligand, or was on Mo or a silicide.", "In all 26 whole reactions that were checked against tabulated enthalpies (of metal halides, carbonyls and RuO₄), all four methods put the way from the gaseous precursor to the film too far uphill, by a mean 1.6 to 1.9 eV a molecule (47% to 57% of the mean size). Their spread doesn't show this error, and how it's shared among the steps is unknown.", "A random 162 steps were searched again on PET-MAD alone, about three times as hard and from another seed. In rev-vdW-DF2 its top was over 0.1 eV lower (about 14% of a typical barrier) in 24, and that much higher in 11. Only 10 of the lower ones were converged saddles that lead to the products, and those were at most 0.5 eV lower.", "As a test of the program alone, VASP made r²SCAN+rVV10 single points on the same structures for 1099 steps of smaller fragments without spin. Its barriers differed from our DFT code's by a mean 0.004 eV (0.6% of their mean size), and by at most 0.03."], "outcome": "On the lowest proposed path DFT couldn't converge this step's saddle, so the barrier is only an estimate, which may be too high or too low. The top is no stationary point: DFT relaxed it with its reacting coordinates held where PET-MAD's path was highest, and with springs on any other bond within the adsorbate that was about to part. ", "reaction_energy_eV": {"rev-vdW-DF2": 0.39, "r²SCAN+rVV10": 0.46, "optB88-vdW": 0.37, "RPBE": 0.34, "range": "0.12 eV, 31% of their mean size (0.09 eV without RPBE)", "signs": "agree"}, "in_rev-vdW-DF2": {"apart": {"Mo(PF3)2*": "Mo to 4 Mo; P to 1 Mo (×2)", "Mo(PF3)*": "Mo to 4 Mo; P to 1 Mo", "PF3*": "F to 1 Mo; P to 2 Mo"}, "at_the_top": {"bonds_to_the_slab_Å": {"Mo1–Mo(s)": [2.39, 2.42, 2.76, 2.9], "P3–Mo(s)": [2.34, 3.02], "P7–Mo(s)": [2.29]}, "own_bonds_Å": {"F2–P3": 1.59, "P3–F4": 1.6, "P3–F5": 1.64, "Mo1–P7": 2.94, "F6–P7": 1.59, "Mo1–F8": 2.35, "P7–F8": 1.7, "P7–F9": 1.59}, "bader_charge_e": -0.77, "bader_charges_e": {"Mo1": 0.19, "F2": -0.81, "P3": 1.98, "F4": -0.81, "F5": -0.81, "F6": -0.8, "P7": 1.88, "F8": -0.79, "F9": -0.81}, "work_function_eV": {"clean": 4.84, "with_it": 4.97}, "d_band_centre_of_the_bonded_atoms_when_clean_eV": -0.21, "largest_move_of_a_slab_atom_Å": 0.2, "wavenumbers_cm-1": "15 36 41 48 56 73 119 138 167 171 173 186 191 207 243 325 329 336 344 466 474 549 653 750 759 772 793", "structure_Å": "Mo1 0.00 0.00 1.85; F2 -0.72 -5.45 3.10; P3 -0.72 -4.09 2.27; F4 -0.16 -3.17 3.45; F5 -2.30 -3.76 2.60; F6 -2.01 3.09 3.16; P7 -2.31 1.73 2.39; F8 -1.44 0.81 3.53; F9 -3.70 1.43 3.11; Mo(s) -0.85 -1.29 0.03; Mo(s) -1.78 1.30 0.20; Mo(s) 1.88 -1.29 0.07; Mo(s) 0.98 1.28 0.05; Mo(s) 0.06 -3.92 0.08; Mo(s) -2.71 -3.82 0.02"}}, "run_times": ["a search for a fragment's poses with the learned potential PET-MAD (73 atoms): 949 s on 16 vCPUs (AMD EPYC).", "a search for a step's saddles with the learned potential PET-MAD (73 atoms): 2,167 s on 16 vCPUs (AMD EPYC).", "rev-vdW-DF2 search for a saddle and its ends in our DFT code, with the learned potential PET-MAD choosing the steps, 3 runs (73 atoms): 300 to 3,604 s each on 16 vCPUs (AMD EPYC).", "rev-vdW-DF2 relaxation of a slab in our DFT code (64 atoms): 29 s on 16 vCPUs (AMD EPYC).", "rev-vdW-DF2 single point on a slab in our DFT code, with a search for lower electronic states, 3 runs (64 to 73 atoms): 19 to 431 s each on 16 vCPUs (AMD EPYC).", "r²SCAN+rVV10 single point on a slab in our DFT code, with a search for lower electronic states, 2 runs (64 to 73 atoms): 123 to 237 s each on 16 vCPUs (AMD EPYC).", "optB88-vdW single point on a slab in our DFT code, with a search for lower electronic states, 2 runs (64 to 73 atoms): 37 to 75 s each on 16 vCPUs (AMD EPYC).", "RPBE single point on a slab in our DFT code, with a search for lower electronic states, 2 runs (64 to 73 atoms): 32 to 60 s each on 16 vCPUs (AMD EPYC).", "searches for saddles and their ends with a learned potential, and not DFT (73 atoms): 19 s on one shared H100.", "rev-vdW-DF2 force constants of an adsorbate by finite differences in our DFT code, 2 runs (73 atoms): 427 to 470 s each on 16 vCPUs (AMD EPYC, Intel Xeon)."]}